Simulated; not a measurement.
{"series": "Ions by the loss of NO from Mo(CO)ₙ(NO), in the gas", "what_changes": "the number of CO ligands, n", "about": "These values are gathered from the members' own records, and the series may have further members that aren't given here. A pair of members is compared in the methods that have both. The methods disagree on it if two put it in opposite orders, each by more than any stated margin, and it's otherwise too close to tell if one is within that margin. Signs are counted likewise. A percentage is null where the mean size is within the margin. Agreement between methods doesn't show that they're right.", "quantities": [{"quantity": "the threshold at 0 K of dissociative attachment, with the electron on what is lost, in eV", "methods_and_checks": ["A threshold is the least energy that an electron has to bring for the parts at rest, with no barrier or resonance calculated, and a negative one means that the step gives out energy. Single points in PySCF, in a triple-zeta basis with diffuse functions (quadruple zeta for CCSD(T)), on ωB97X-D3(BJ) structures, with a shared spin–orbit shift and, unless the value is vertical, zero-point energy. A member may never have been made. Each ion has the lowest form that any start reached. Other isomers weren't searched for, and may lie lower. Thresholds of attachment aren't checked against measurements."], "members": [{"member": "e⁻ + Mo(CO)(NO) → Mo(CO) + NO⁻", "note": "ωB97M-V is 0.60 eV from CCSD(T) for this value, so the main value is unsure. CCSD(T) is unsure, since its triples move it by 0.79 eV for this value. Its own record has more doubts.", "ωB97M-V": 2.45, "PBE0-D3(BJ)": 2.69, "r²SCAN-D4": 2.96, "B2GP-PLYP-D3(BJ)": 2.78, "CCSD(T)": 3.05}, {"member": "e⁻ + Mo(CO)2(NO) → Mo(CO)2 + NO⁻", "note": "ωB97M-V is 0.51 eV from CCSD(T) for this value, so the main value is unsure. In the reference determinant of CCSD(T), Mo(CO)2(NO) is a mixture of spins (⟨S²⟩ is 0.92, against 0.75 for a pure doublet), which makes CCSD(T) and B2GP-PLYP-D3(BJ) less sure. Its own record has more doubts.", "ωB97M-V": 2.34, "PBE0-D3(BJ)": 2.63, "r²SCAN-D4": 2.88, "B2GP-PLYP-D3(BJ)": 2.52, "CCSD(T)": 2.84}], "agreement": {"margin": 0.05, "all methods": {"on_each_member's_sign": {"agree": 2, "disagree": 0}, "on_each_pair's_order": {"agree": 1, "disagree": 0}}, "PBE0-D3(BJ) against ωB97M-V": {"on_each_member's_sign": {"agree": 2, "disagree": 0}, "on_each_pair's_order": {"agree": 1, "disagree": 0}, "mean_difference": 0.265, "mean_absolute_difference_as_percent_of_the_mean_size": 11.1, "mean_absolute_difference_in_changes_between_members_as_percent_of_their_mean_size": 45.5}, "r²SCAN-D4 against ωB97M-V": {"on_each_member's_sign": {"agree": 2, "disagree": 0}, "on_each_pair's_order": {"agree": 1, "disagree": 0}, "mean_difference": 0.525, "mean_absolute_difference_as_percent_of_the_mean_size": 21.9, "mean_absolute_difference_in_changes_between_members_as_percent_of_their_mean_size": 27.3}, "B2GP-PLYP-D3(BJ) against ωB97M-V": {"on_each_member's_sign": {"agree": 2, "disagree": 0}, "on_each_pair's_order": {"agree": 1, "disagree": 0}, "mean_difference": 0.255, "mean_absolute_difference_as_percent_of_the_mean_size": 10.6, "mean_absolute_difference_in_changes_between_members_as_percent_of_their_mean_size": 136.4}, "CCSD(T) against ωB97M-V": {"on_each_member's_sign": {"agree": 2, "disagree": 0}, "on_each_pair's_order": {"agree": 1, "disagree": 0}, "mean_difference": 0.55, "mean_absolute_difference_as_percent_of_the_mean_size": 23.0, "mean_absolute_difference_in_changes_between_members_as_percent_of_their_mean_size": 90.9}}}, {"quantity": "the threshold at 0 K of dissociative ionisation, in eV", "methods_and_checks": ["A threshold is the least energy that an electron has to bring for the parts at rest, with no barrier or resonance calculated, and a negative one means that the step gives out energy. Single points in PySCF, in a triple-zeta basis with diffuse functions (quadruple zeta for CCSD(T)), on ωB97X-D3(BJ) structures, with a shared spin–orbit shift and, unless the value is vertical, zero-point energy. A member may never have been made. Each ion has the lowest form that any start reached. Other isomers weren't searched for, and may lie lower. The check that follows covers only the members that are marked as within it. On 16 measured thresholds of dissociative ionisation (of halomethanes, three hydrides and three carbonyls), ωB97M-V is off by a mean of 0.25 eV (2.1%), which passes the limit of 3% that was set beforehand, as do its trends."], "members": [{"member": "e⁻ + Mo(CO)(NO) → Mo(CO)⁺ + NO + 2 e⁻", "note": "ωB97M-V is 0.65 eV from CCSD(T) for this value, so the main value is unsure. CCSD(T) is unsure, since its triples move it by 1.15 eV for this value. Its own record has more doubts.", "ωB97M-V": 8.68, "PBE0-D3(BJ)": 9.35, "r²SCAN-D4": 9.89, "B2GP-PLYP-D3(BJ)": 9.06, "CCSD(T)": 9.34}, {"member": "e⁻ + Mo(CO)2(NO) → Mo(CO)2⁺ + NO + 2 e⁻", "note": "ωB97M-V is 0.59 eV from CCSD(T) for this value, so the main value is unsure. CCSD(T) is unsure, since its triples move it by 1.34 eV for this value. Its own record has more doubts.", "ωB97M-V": 9.07, "PBE0-D3(BJ)": 9.9, "r²SCAN-D4": 10.5, "B2GP-PLYP-D3(BJ)": 9.7, "CCSD(T)": 9.66}], "agreement": {"margin": 0.05, "all methods": {"on_each_member's_sign": {"agree": 2, "disagree": 0}, "on_each_pair's_order": {"agree": 1, "disagree": 0}}, "PBE0-D3(BJ) against ωB97M-V": {"on_each_member's_sign": {"agree": 2, "disagree": 0}, "on_each_pair's_order": {"agree": 1, "disagree": 0}, "mean_difference": 0.75, "mean_absolute_difference_as_percent_of_the_mean_size": 8.5, "mean_absolute_difference_in_changes_between_members_as_percent_of_their_mean_size": 41.0}, "r²SCAN-D4 against ωB97M-V": {"on_each_member's_sign": {"agree": 2, "disagree": 0}, "on_each_pair's_order": {"agree": 1, "disagree": 0}, "mean_difference": 1.32, "mean_absolute_difference_as_percent_of_the_mean_size": 14.9, "mean_absolute_difference_in_changes_between_members_as_percent_of_their_mean_size": 56.4}, "B2GP-PLYP-D3(BJ) against ωB97M-V": {"on_each_member's_sign": {"agree": 2, "disagree": 0}, "on_each_pair's_order": {"agree": 1, "disagree": 0}, "mean_difference": 0.505, "mean_absolute_difference_as_percent_of_the_mean_size": 5.7, "mean_absolute_difference_in_changes_between_members_as_percent_of_their_mean_size": 64.1}, "CCSD(T) against ωB97M-V": {"on_each_member's_sign": {"agree": 2, "disagree": 0}, "on_each_pair's_order": {"agree": 1, "disagree": 0}, "mean_difference": 0.625, "mean_absolute_difference_as_percent_of_the_mean_size": 7.0, "mean_absolute_difference_in_changes_between_members_as_percent_of_their_mean_size": 17.9}}}, {"quantity": "the threshold at 0 K of dissociative attachment, with the electron on what remains, in eV", "methods_and_checks": ["A threshold is the least energy that an electron has to bring for the parts at rest, with no barrier or resonance calculated, and a negative one means that the step gives out energy. Single points in PySCF, in a triple-zeta basis with diffuse functions (quadruple zeta for CCSD(T)), on ωB97X-D3(BJ) structures, with a shared spin–orbit shift and, unless the value is vertical, zero-point energy. A member may never have been made. Each ion has the lowest form that any start reached. Other isomers weren't searched for, and may lie lower. Thresholds of attachment aren't checked against measurements."], "members": [{"member": "e⁻ + Mo(CO)(NO) → Mo(CO)⁻ + NO", "note": "The methods disagree on the spin of Mo(CO)⁻: the doublet is lower in B2GP-PLYP-D3(BJ), by up to 0.11 eV. The relaxed Mo(CO)⁻ is taken as the quartet in every method. CCSD(T) is unsure, since its triples move it by 0.62 eV for this value. Its own record has more doubts.", "ωB97M-V": 1.68, "PBE0-D3(BJ)": 2.15, "r²SCAN-D4": 2.5, "B2GP-PLYP-D3(BJ)": 2.06, "CCSD(T)": 2.02}, {"member": "e⁻ + Mo(CO)2(NO) → Mo(CO)2⁻ + NO", "note": "In the reference determinant of CCSD(T), Mo(CO)2(NO) is a mixture of spins (⟨S²⟩ is 0.92, against 0.75 for a pure doublet), which makes CCSD(T) and B2GP-PLYP-D3(BJ) less sure.", "ωB97M-V": 1.36, "PBE0-D3(BJ)": 1.56, "r²SCAN-D4": 1.79, "B2GP-PLYP-D3(BJ)": 1.23, "CCSD(T)": 1.39}], "agreement": {"margin": 0.05, "all methods": {"on_each_member's_sign": {"agree": 2, "disagree": 0}, "on_each_pair's_order": {"agree": 1, "disagree": 0}}, "PBE0-D3(BJ) against ωB97M-V": {"on_each_member's_sign": {"agree": 2, "disagree": 0}, "on_each_pair's_order": {"agree": 1, "disagree": 0}, "mean_difference": 0.335, "mean_absolute_difference_as_percent_of_the_mean_size": 22.0, "mean_absolute_difference_in_changes_between_members_as_percent_of_their_mean_size": 84.4}, "r²SCAN-D4 against ωB97M-V": {"on_each_member's_sign": {"agree": 2, "disagree": 0}, "on_each_pair's_order": {"agree": 1, "disagree": 0}, "mean_difference": 0.625, "mean_absolute_difference_as_percent_of_the_mean_size": 41.1, "mean_absolute_difference_in_changes_between_members_as_percent_of_their_mean_size": 121.9}, "B2GP-PLYP-D3(BJ) against ωB97M-V": {"on_each_member's_sign": {"agree": 2, "disagree": 0}, "on_each_pair's_order": {"agree": 1, "disagree": 0}, "mean_difference": 0.125, "mean_absolute_difference_as_percent_of_the_mean_size": 16.8, "mean_absolute_difference_in_changes_between_members_as_percent_of_their_mean_size": 159.4}, "CCSD(T) against ωB97M-V": {"on_each_member's_sign": {"agree": 2, "disagree": 0}, "on_each_pair's_order": {"agree": 1, "disagree": 0}, "mean_difference": 0.185, "mean_absolute_difference_as_percent_of_the_mean_size": 12.2, "mean_absolute_difference_in_changes_between_members_as_percent_of_their_mean_size": 96.9}}}]}